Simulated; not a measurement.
{"material": "ZnO with Mg on 50% of the cation sites, as a (0001) film at -3% biaxial strain", "series": ["ZnO with n Mg on cation sites, in a cell of 48 formula units, as a film at -3% strain: the number n changes", "ZnO with 24 Mg on cation sites, in a cell of 48 formula units, as a film: the strain changes"], "method": "Plane-wave PAW DFT in our DFT code, with static nuclei, in a neutral periodic cell of 48 formula units, Zn24Mg24O48. Structures were searched with the learned potential PET-MAD, which also proposed the steps, and relaxed on r²SCAN+rVV10's forces at the k-point (¼, ¼, ¼). Values in r²SCAN, PBEsol and LDA are each relaxed again in that functional, on its own lattice, and HSE06's are single points on the r²SCAN+rVV10 structures. Energies, gaps and charges are taken on four k-points that include Γ, after a search for lower electronic states, which also tries spin in the main method, and in the others if the gap is narrow. A gap is between the last filled and the first empty level there, a defect's included. The smooth cutoff is centred at 570 eV, or 510 eV in HSE06. The film is a bulk cell with no surfaces, whose plane is held at this strain from the same composition's stress-free wurtzite phase (positive is tensile). Its height is free. The cations are in one fixed quasi-random arrangement. Coordinations are Hoppe's effective ones, with their weighted bond lengths. The layered structure is the wurtzite's own cell, relaxed with each column's mean buckling held at zero, so it needn't be a minimum. Two cells' levels are lined up by the mean electrostatic potential at their O atoms. There is no vibrational, surface or interface energy.", "known_errors": ["The checks against measurements give mean differences, for r²SCAN+rVV10 unless another method is named. Our marks were set beforehand. A value's is in brackets, and changes between compositions or stresses have to be within 50% of their size, with 80% going the right way.", "The lattice constant a, against AlScN and GaScN films: 0.8% off on 13 values (mark 1%); the changes are 31% off; 9 of 9 go the right way. This met our marks.", "The ratio c/a, against AlScN, AlBN, GaScN and ZnMgO films: 0.9% off on 20 values (mark 1.5%); the changes are 33% off; 12 of 12 go the right way. This met our marks.", "The HSE06 gap, against AlScN, AlBN, AlYN and ZnMgO films: 12% off on 13 values (mark 10%); the changes are 39% off; 7 of 8 go the right way. This missed our marks.", "The dopant's share past which rock salt is lower than wurtzite, against where it first appears in films: 33% off on 4 values (mark 25%). This missed our marks. It's 49% against 35 to 40% in AlScN, 37% against 58% in ZnMgO, and 19% against 30% in AlCrN.", "Other dopants weren't checked, nor the effects of vacancies or strain.", "VASP's r²SCAN+rVV10 differs by 1% on 7 energies (of 339 meV per formula unit on average).", "In undoped crystals, on 33 energies (of 350 meV per formula unit on average), the differences from the RPA are 3% for r²SCAN+rVV10, 5% for r²SCAN, 9% for PBEsol, 6% for LDA and 4% for HSE06.", "A doped cell's stress-free phases are searched twice, the second time harder. So a lower form may remain.", "Another quasi-random arrangement of the dopants changed 36 energies between phases by 5% on average, and 27 meV per formula unit at most."], "energy_over_the_wurtzite_phase_meV_per_formula_unit": {"layered hexagonal (held flat)": {"r²SCAN+rVV10": 372.0, "r²SCAN": 364.2, "PBEsol": 342.1, "LDA": 368.8, "HSE06": 383.6, "methods_agree_on_the_sign": "yes"}}, "lowest_of_these": {"r²SCAN+rVV10": "wurtzite", "r²SCAN": "wurtzite", "PBEsol": "wurtzite", "LDA": "wurtzite", "HSE06": "wurtzite"}, "changes": {"from": "ZnO with Mg on 50% of the cation sites, as a (0001) film at 0% biaxial strain", "the layered hexagonal (held flat) phase's energy over the wurtzite phase's, in meV per formula unit": {"r²SCAN+rVV10": 201.2, "r²SCAN": 186.9, "PBEsol": 171.3, "LDA": 191.6, "HSE06": 176.9, "methods_agree_on_the_sign": "yes"}, "the wurtzite phase's gap, in eV": {"r²SCAN+rVV10": -0.02, "r²SCAN": -0.02, "PBEsol": -0.03, "LDA": -0.03, "HSE06": 0.0, "methods_agree_on_the_sign": "too close to tell"}, "the wurtzite phase's last filled and first empty levels, in eV": {"HSE06": [0.11, 0.1]}}, "phases": {"wurtzite": {"search": "PET-MAD relaxed 17 starts, of which 17 kept this phase, and r²SCAN+rVV10 refined 1.", "r²SCAN+rVV10": {"a_A": 3.15, "c_A": 5.293, "c_over_a": 1.68, "mean_u": 0.3701, "least_and_most_buckling_of_a_column_A": [0.68, 0.69], "volume_per_cation_site_A3": 22.74, "by_element": {"Zn": {"coordination": 4.0, "bond_A": 1.955, "bader_charge_e": 1.27}, "Mg": {"coordination": 4.0, "bond_A": 1.941, "bader_charge_e": 1.73}, "O": {"coordination": 4.0, "bond_A": 1.948, "bader_charge_e": -1.5}}, "mean_stress_in_the_plane_GPa": -6.9}, "r²SCAN": {"a_A": 3.156, "c_A": 5.305}, "PBEsol": {"a_A": 3.157, "c_A": 5.313}, "LDA": {"a_A": 3.119, "c_A": 5.254}, "gap_eV": {"r²SCAN+rVV10": 2.42, "r²SCAN": 2.46, "PBEsol": 1.83, "LDA": 1.95, "HSE06": 3.71}}, "layered hexagonal (held flat)": {"r²SCAN+rVV10": {"a_A": 3.15, "c_A": 5.173, "c_over_a": 1.642, "mean_u": 0.5, "least_and_most_buckling_of_a_column_A": [0.0, 0.0], "volume_per_cation_site_A3": 22.22, "by_element": {"Zn": {"coordination": 3.1, "bond_A": 1.848, "bader_charge_e": 1.25}, "Mg": {"coordination": 3.9, "bond_A": 1.904, "bader_charge_e": 1.73}, "O": {"coordination": 3.5, "bond_A": 1.875, "bader_charge_e": -1.49}}, "mean_stress_in_the_plane_GPa": -23.3}, "r²SCAN": {"a_A": 3.156, "c_A": 5.286}, "PBEsol": {"a_A": 3.157, "c_A": 5.378}, "LDA": {"a_A": 3.119, "c_A": 5.239}, "gap_eV": {"r²SCAN+rVV10": 2.26, "r²SCAN": 2.24, "PBEsol": 1.62, "LDA": 1.74, "HSE06": 3.54}, "last_filled_and_first_empty_levels'_shifts_from_the_wurtzite_phase_eV": {"HSE06": [0.11, -0.06]}}}, "r²SCAN+rVV10_structure_of_the_wurtzite_phase": {"cell_A": [[9.449, 0.0, 0.0], [0.0, 10.911, 0.0], [0.0, 0.0, 10.586]], "fractional_positions": {"Zn": "0.9993 0.9979 0.9997; 0.1686 0.2493 0.0001; 0.0011 0.0005 0.5008; 0.1646 0.2516 0.5000; 0.9998 0.1675 0.7502; 0.1688 0.4165 0.7514; 0.0004 0.6655 0.2483; 0.9993 0.4984 0.5001; 0.0011 0.6668 0.7514; 0.3337 0.1674 0.2508; 0.4993 0.4165 0.2504; 0.5017 0.2506 0.5018; 0.5002 0.9165 0.2504; 0.4979 0.9171 0.7523; 0.8323 0.2493 0.0019; 0.6655 0.0003 0.5009; 0.8334 0.2492 0.5001; 0.6662 0.1673 0.7514; 0.8337 0.4171 0.7509; 0.6650 0.4998 0.0003; 0.8325 0.9153 0.2500; 0.6694 0.5004 0.4998; 0.8331 0.7478 0.5006; 0.6673 0.6675 0.7515", "Mg": "0.9992 0.1653 0.2470; 0.1675 0.4165 0.2485; 0.9996 0.4985 0.9983; 0.1664 0.7499 0.9999; 0.1652 0.9158 0.2509; 0.1651 0.7495 0.5002; 0.1661 0.9171 0.7497; 0.3319 0.0020 0.0002; 0.4999 0.2521 0.9988; 0.3334 0.0014 0.4997; 0.3337 0.1665 0.7490; 0.5021 0.4178 0.7489; 0.3353 0.5006 0.9999; 0.4989 0.7505 0.9993; 0.3339 0.6668 0.2519; 0.3326 0.4998 0.5006; 0.5015 0.7498 0.5007; 0.3322 0.6663 0.7512; 0.6684 0.9995 0.9983; 0.6650 0.1657 0.2495; 0.8327 0.4167 0.2475; 0.8353 0.7497 0.9977; 0.6672 0.6678 0.2489; 0.8328 0.9180 0.7482", "O": "0.0002 0.9990 0.1851; 0.1654 0.2499 0.1855; 0.9999 0.1664 0.4319; 0.1676 0.4177 0.4330; 0.9997 0.0001 0.6859; 0.1674 0.2499 0.6851; 0.9999 0.1664 0.9357; 0.1680 0.4175 0.9368; 0.0001 0.4977 0.1830; 0.1685 0.7501 0.1851; 0.0003 0.6659 0.4342; 0.1681 0.9159 0.4355; 0.0012 0.4997 0.6853; 0.1677 0.7509 0.6851; 0.0010 0.6653 0.9368; 0.1681 0.9160 0.9347; 0.3312 0.9996 0.1852; 0.5005 0.2498 0.1832; 0.3335 0.1676 0.4362; 0.4998 0.4176 0.4361; 0.3315 0.0007 0.6846; 0.4994 0.2513 0.6868; 0.3354 0.1669 0.9335; 0.4991 0.4170 0.9332; 0.3326 0.5012 0.1849; 0.4998 0.7489 0.1847; 0.3335 0.6669 0.4373; 0.4986 0.9161 0.4361; 0.3355 0.5007 0.6853; 0.4988 0.7497 0.6857; 0.3329 0.6669 0.9360; 0.4992 0.9177 0.9380; 0.6665 0.0003 0.1831; 0.8321 0.2493 0.1871; 0.6663 0.1663 0.4335; 0.8337 0.4156 0.4321; 0.6657 0.0001 0.6861; 0.8329 0.2504 0.6846; 0.6653 0.1663 0.9367; 0.8329 0.4163 0.9357; 0.6668 0.5010 0.1857; 0.8332 0.7491 0.1824; 0.6659 0.6671 0.4331; 0.8332 0.9162 0.4356; 0.6676 0.5009 0.6847; 0.8341 0.7511 0.6858; 0.6666 0.6681 0.9369; 0.8324 0.9154 0.9326"}}, "run_times": ["one phase's search with PET-MAD, and its r²SCAN+rVV10 relaxations in our DFT code (96 atoms): 93 s on 4 vCPUs (AMD EPYC).", "one phase's search with PET-MAD, and its r²SCAN+rVV10 relaxations in our DFT code (96 atoms): 87 s on 8 vCPUs (AMD EPYC).", "one phase's r²SCAN+rVV10 relaxations in our DFT code as a clamped film, with starts and steps from PET-MAD (96 atoms): 66 s on 8 vCPUs (AMD EPYC).", "one route's r²SCAN+rVV10 relaxations and elastic bands in our DFT code, with starts and steps from PET-MAD (96 atoms): 514 s on 8 vCPUs (AMD EPYC).", "r²SCAN+rVV10 single points in our DFT code, with a search for lower electronic states and Bader charges (96 atoms): 141 s on 16 vCPUs (AMD EPYC).", "the phases, bands and saddle relaxed again in r²SCAN, in our DFT code, with steps from PET-MAD (96 atoms): 611 s on 8 vCPUs (AMD EPYC).", "r²SCAN single points in our DFT code, with a search for lower electronic states (96 atoms): 97 s on 16 vCPUs (AMD EPYC 9755).", "the phases, bands and saddle relaxed again in PBEsol, in our DFT code, with steps from PET-MAD (96 atoms): 1,164 s on 8 vCPUs (AMD EPYC 9755).", "PBEsol single points in our DFT code, with a search for lower electronic states (96 atoms): 63 s on 16 vCPUs (Intel Xeon).", "the phases, bands and saddle relaxed again in LDA, in our DFT code, with steps from PET-MAD (96 atoms): 2,113 s on 8 vCPUs (Intel Xeon).", "LDA single points in our DFT code, with a search for lower electronic states (96 atoms): 103 s on 16 vCPUs (Intel Xeon).", "HSE06 single points in our DFT code, with a search for lower electronic states (96 atoms): 37 s on one H100."]}